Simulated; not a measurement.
{"formula": "Hf3Se", "space_group": "Cmcm", "property": "orbital make-up of the electronic states", "method": {"name": "r²SCAN, with Löwdin's projections of the states", "program": "our DFT code", "known_error": "In our tests on 61 crystals, our DFT code and VASP agreed within 0.05 eV on a centre and 1 point on a share nine times in ten, but another choice of orbitals often changes a share by 10 to 60% of itself, and typically moves a centre by 0.1 eV, or by 0.3 for an early metal's d and 0.7 for a metal's p."}, "notes": ["Our DFT code projects the states on free atoms' orbitals, made orthogonal by Löwdin's method, and our own script averages over energy, so counts and shares are approximate.", "A shell's centre is the mean energy of the middle 80% of its filled states, over all its element's atoms, and its marks are the means around their 10% and 90% points. Its count includes its share of the bonds, so a formally empty shell has one too.", "Energies are from the Fermi level, and states are counted down to −17 eV. A shell may have gaps between its marks, so its centre is a mean and needn't be a level. Weight in a distant band can pull a mark far out, and the centre too.", "Densities of states are of both spins, and are converged to about 5%, except beside narrow peaks and in dips. Those at the Fermi level are averaged over about 0.1 eV, so beside a steep edge they take in its tail.", "The rest of the states lies in shells that aren't named, such as most elements' outer s, or in no orbital, as between the atoms. Most metals' empty p shells aren't projected on, so their neighbours' counts and shares take in part of that weight.", "These states are calculated without spin–orbit coupling, which would split Hf 5d and Se 4p."], "values": {"filled_shells": {"Hf 5d": {"electrons_per_atom": 3.1, "centre_eV": -2.17, "lower_mark_eV": -6.7, "upper_mark_eV": -0.5}, "Se 4p": {"electrons_per_atom": 4.3, "centre_eV": -6.22, "lower_mark_eV": -7.5, "upper_mark_eV": -3.6}}, "states_at_the_fermi_level_per_eV_per_atom": 0.55, "mean_states_per_eV_per_atom_in_ranges_from_the_fermi_level": {"−1.5 to 0 eV": 0.63, "−0.3 to 0 eV": 0.47, "0 to 0.3 eV": 0.7, "0 to 1.5 eV": 0.69}, "shares_at_the_fermi_level_percent": {"Hf 5d": 90, "Se 4p": 2, "the rest": 8}, "states_at_the_fermi_level_per_eV_per_atom_of_its_element": {"Hf 5d": 0.66, "Se 4p": 0.039}}, "structure": {"cell": {"a": 3.565, "b": 10.227, "c": 8.774}, "sites": [["Hf", "4c", 0, 0.0608, 0.25], ["Hf", "8f", 0, 0.3658, 0.0396], ["Se", "4c", 0, 0.7759, 0.25]], "relaxed_in": "r²SCAN", "starting_structure": "a calculated one from the Alexandria database"}, "ground_state": {"method": "r²SCAN", "program": "our DFT code", "energy_above_hull_meV_per_atom": 64, "magnetic_order": "none"}, "notes_on_the_results": {"notes": ["Within 1.5 eV of the Fermi level the density of states, per eV and atom and averaged over about 0.1 eV, is highest (1.04) at the lower end of that range. Within 1.5 eV of the Fermi level it is lowest (0.45) at −0.15 eV."]}, "run_times": {"this_property": ["Our DFT code, r²SCAN single point with density of states (8 atoms, 484 k-points, 3,200-point k-mesh for the density of states): 49 s on 16 vCPUs (AMD EPYC)."]}}